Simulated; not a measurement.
{"material": "amorphous Fe₆₇Co₁₇P₁₁W₅", "nominal_atomic_percent": {"Co": 17.0, "Fe": 67.0, "P": 11.0, "W": 5.0}, "how_its_cells_were_made": "The learned potential PET-OMat-S 1.0 cooled 4 melts of about 100 atoms (starting temperature 1700 K) at 18 to 19 K/ps, with its pressure corrected to DFT's, to 45% of their starting temperature, and then to 300 K in a few ps. VASP, in r²SCAN at one k-point, with collinear spin from a ferromagnetic start, then relaxed each glass's atoms and volume at 0 K. So fast a quench leaves more disorder than a real glass has, and the composition may really crystallise or unmix.", "cell": "Number 2 of 4. One cell's values scatter about the glass's.", "atoms_in_the_cell": {"Co": 17, "Fe": 67, "P": 11, "W": 5}, "structure": {"method": "A learned potential's quench, relaxed in r²SCAN by VASP.", "cubic_cell_side_angstrom": 10.616, "positions_angstrom": {"Co": [[4.2, 7.06, 9.54], [4.92, 5.09, 5.59], [5.06, 8.58, 7.7], [5.44, 2.26, 8.19], [7.55, 9.7, 2.9], [2.66, 0.63, 1.01], [6.53, 5.01, 1.81], [0.2, 9.9, 8.27], [7.87, 8.5, 4.98], [1.12, 2.04, 2.47], [6.18, 5.79, 10.22], [1.27, 2.66, 10.57], [7.05, 9.6, 0.25], [1.53, 8.53, 4.22], [3.54, 7.05, 4.7], [5.58, 2.31, 1.79], [9.74, 2.99, 1.62]], "Fe": [[2.97, 8.78, 0.56], [0.58, 7.47, 2.13], [2.38, 2.64, 4.37], [4.0, 0.77, 5.02], [1.56, 0.32, 4.38], [9.73, 0.71, 2.94], [9.05, 3.96, 7.81], [0.23, 4.62, 9.37], [7.18, 6.94, 3.36], [4.28, 0.34, 7.55], [9.37, 9.42, 1.18], [9.93, 9.47, 4.35], [4.68, 9.74, 9.84], [0.38, 7.22, 8.64], [8.8, 0.26, 9.62], [6.07, 0.8, 3.6], [4.42, 4.54, 8.21], [0.76, 4.74, 1.3], [6.64, 10.29, 8.42], [2.15, 5.63, 8.2], [9.89, 6.7, 4.49], [6.97, 3.9, 9.06], [8.64, 4.93, 0.06], [8.0, 6.09, 6.01], [2.99, 7.29, 2.43], [6.53, 1.45, 10.13], [5.27, 7.83, 1.24], [10.02, 6.83, 0.19], [5.04, 6.02, 3.28], [4.94, 3.59, 10.44], [9.04, 4.13, 5.23], [3.4, 9.66, 3.1], [2.53, 4.92, 5.87], [3.86, 6.73, 7.05], [9.07, 5.43, 2.46], [8.62, 6.24, 8.62], [0.67, 9.02, 10.4], [3.12, 3.13, 1.52], [0.46, 4.38, 3.81], [1.1, 9.86, 2.16], [7.71, 7.29, 0.85], [6.12, 9.91, 5.77], [8.12, 0.88, 4.93], [6.66, 3.77, 6.51], [7.35, 8.15, 7.32], [9.01, 2.58, 10.03], [5.22, 10.48, 1.48], [5.45, 8.71, 3.59], [1.93, 6.68, 10.49], [5.0, 3.21, 3.99], [2.1, 0.83, 6.83], [6.16, 6.1, 7.79], [8.84, 8.58, 9.29], [2.15, 0.41, 9.38], [1.58, 7.2, 6.3], [7.89, 1.82, 7.74], [3.87, 2.84, 6.36], [2.66, 2.74, 8.49], [5.75, 7.4, 5.58], [8.61, 10.25, 7.05], [7.91, 0.94, 1.41], [2.94, 4.79, 3.34], [10.51, 5.54, 6.76], [3.52, 9.11, 5.83], [10.33, 0.73, 5.97], [10.59, 0.85, 0.53], [4.01, 5.56, 1.08]], "P": [[9.05, 7.89, 2.75], [5.98, 1.6, 5.99], [4.19, 1.4, 9.97], [6.87, 4.84, 4.28], [10.26, 2.36, 4.39], [1.12, 9.47, 6.26], [7.4, 3.21, 0.9], [2.64, 4.47, 10.17], [1.48, 6.34, 4.11], [6.41, 7.95, 9.48], [3.75, 1.39, 2.86]], "W": [[9.74, 8.04, 6.7], [7.83, 2.88, 3.31], [10.61, 1.73, 8.38], [0.84, 3.2, 6.5], [2.54, 8.63, 8.37]]}}, "density": {"method": "The volume that VASP's r²SCAN gave after the learned potential's quench.", "known_error": "Against 31 measured amorphous metals it was 3% high on average, and its root-mean-square error in a change was 9%.", "g_per_cm3": 8.33}}